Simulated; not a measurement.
{"formula": "Pb2MgSnCl8", "space_group": "P2/m", "property": "band gap", "method": {"name": "HSE06, without phonons or spin–orbit coupling, but for the values that name the coupling", "program": "dft", "known_error": "In our tests on ten halides of Tl or Pb, HSE06 without spin–orbit coupling missed the measured gap by 0.3 eV on average, either way."}, "notes": ["HSE06's band edges were sought on its k-mesh, at points where the ground state's bands lie at or near their edges, and where its own levels pointed to a narrower gap. So a place that symmetry doesn't fix is usually taken from those bands, and is only rough.", "The change that spin–orbit coupling makes to the gap is from HSE06 made self-consistent with it.", "In our tests on five halides of Tl or Pb, HSE06's gap with the coupling was 0.4 to 1.0 eV narrower than the measured one.", "Coordinates of k are in the reciprocal axes of the conventional cell."], "values": {"band_gap_eV": 3.65, "gap_type": "indirect", "valence_top_at": "zone-boundary point k = (0, 0.5, 0)", "conduction_bottom_at": "zone-boundary point k = (0, 0, 0.5)", "least_direct_gap_eV": 3.94, "least_direct_gap_at": "near k = (0.1, 0.5, 0.17)", "band_gap_with_spin_orbit_eV": 3.23, "least_direct_gap_with_spin_orbit_eV": 3.5}, "structure": {"cell": {"a": 6.275, "b": 8.316, "c": 6.533, "beta": 90.15}, "sites": [["Pb", "2i", 0, 0.2371, 0], ["Mg", "1g", 0.5, 0, 0.5], ["Sn", "1h", 0.5, 0.5, 0.5], ["Cl", "2m", 0.2792, 0, 0.8213], ["Cl", "2n", 0.2512, 0.5, 0.8546], ["Cl", "4o", 0.2686, 0.2242, 0.3606]], "relaxed_in": "r²SCAN+rVV10", "starting_structure": "a calculated one from the Alexandria database"}, "ground_state": {"method": "r²SCAN+rVV10", "program": "dft", "energy_above_hull_meV_per_atom": 76, "band_gap_eV": 3.15, "band_gap_with_spin_orbit_eV": 2.73, "magnetic_order": "none"}, "run_times": {"this_property": ["HSE06 single point with band energies, 2 runs (12 atoms): 13 s (12 k-points, bands at 3 k-points) and 18 s (16 k-points, bands at 6 k-points) on 16 vCPUs (Intel Xeon).", "HSE06+SOC single point with band energies (12 atoms, 12 k-points, bands at 3 k-points): 37 s on 16 vCPUs (AMD EPYC).", "Together these used 18 vCPU-minutes."]}}